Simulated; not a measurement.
{"material": "amorphous SiO₂/largely crystalline HfO₂ with an oxide layer of 50% Ce and 50% Ga", "family": "dipole layers between amorphous silica and largely crystalline hafnia", "design": {"dopant": "Ce", "codopant": "Ga", "share": 50}, "added_cations_1e14_per_cm2": {"Ce": 3.63, "Ga": 3.63}, "method": "Learned potentials made this structure. NEP89 quenched the two films, and PET-MAD relaxed them, and then, with every mass set to 25 u, melted the middle of the stack at 5000 K, held it at 3200 K for 4.5 ps, cooled it to 1400 K in 9 ps and then to 100 K, and relaxed it. r²SCAN at 500 eV (PAW, Γ point, dipole correction) then relaxed it for up to 12 steps, towards 0.12 eV/Å. Atoms tagged 0 stayed where the potentials put them, and those tagged 2 moved as one body. The undoped stacks' and crystalline oxides' values were calculated beforehand in the DFT code, with the same PAW files. A threshold shift is the vacuum step of a blank, which is the same stack with a layer of HfO₂, less this stack's.", "check_against_measurements": "This method missed its check: for six elements, differences between mean shifts were 0.32 V off, where 0.25 was allowed and predicting no change gives 0.44. That supports a large change's direction, and not its size. The other quantities are unchecked. No measured shift was compared for Ce. No measured shift was compared for Ga.", "limits": "There is no silicon channel, gate metal or fixed charge, and the layer was put at the interface by hand. The potentials have no explicit long-range electrostatics. PET-MAD's energies favour large dipoles more than r²SCAN's do, so it probably exaggerates differences between layers. The slab's free faces can set its gap. The melt's height is fixed by an assumed volume for each oxide, which the added thickness mostly repeats.", "note": "This is one small glass. Its step scatters from glass to glass by 0.6 to 1.2 V, depending on the layer, so only the mean of many is a prediction. A state's shares are as the DFT code divides it among the atoms, and another division would give other shares.", "zero_of_the_shifts": "The blank only adds HfO₂ to HfO₂, which should shift nothing, yet its vacuum step lies 0.26 ± 0.05 V from that of the stack with no layer, for an unknown cause. So the zero of these shifts is unsure by about that much, and those from the blank were mostly more negative than the measured ones. This layer's mean shift is negative from the blank and positive from the stack with no layer, so the calculation doesn't show which way it moves a threshold.", "threshold_shift_of_all_cells_V": {"mean": -0.253, "standard_error": 0.059, "cells": 126, "mean_from_the_stack_with_no_layer": 0.024}, "r2SCAN": {"vacuum_step_hafnia_less_silica_eV": -1.857, "slab_gap_eV": 1.43, "highest_filled_state_shares": {"O": 0.91, "Si": 0.02, "Hf": 0.01, "Ce": 0.05, "Ga": 0.01}, "lowest_empty_state_shares": {"O": 0.04, "Si": 0.0, "Hf": 0.0, "Ce": 0.96, "Ga": 0.0}, "threshold_shift_V": 0.212, "largest_force_left_eV_per_angstrom": 0.094, "dopants": {"Ce": {"effective_coordination_number": 5.01, "oxygen_bond_angstrom": 2.243, "share_of_its_oxygens_on_Si": 0.15, "share_of_its_oxygens_on_Hf": 0.8}, "Ga": {"effective_coordination_number": 3.77, "oxygen_bond_angstrom": 1.841, "share_of_its_oxygens_on_Si": 0.6, "share_of_its_oxygens_on_Hf": 0.67}}, "Si_O_Si_bridges": 37, "oxygens_on_one_Si": 22, "O_O_bonds": 0}, "structure_from_the_learned_potentials": {"cell_angstrom": [10.5, 10.5, 29.0], "elements": "O O O O O O Si Si Si O O O Si O Si Si Si Si O O O O O Si O O O Si O O Si O O O Si O O O Si O O Si O O O O O Si Si O Si O O O O O Si O O Si O Si O Si Si Si O O Si O O O O Hf Hf O Hf Hf O O Hf O O O Hf O O O O O O O Hf O Hf O O O O O Hf Hf O O O Hf Hf Hf O Hf O Hf O O O Hf O Hf O O O O O Hf O O O O O Hf O O Hf O Hf O O O Hf O O Hf Hf O O O O O Ce Ga O O O O Ga Ga Ce O O Ga O O Ce Ce O O", "tags": "1100110000001101000110000111010110110110110000010000101110000101010101111222211212222121212221212122212221121111211212122121111222121111111122121111111111111111111111", "positions_angstrom": [[0.546, 5.878, 11.943], [2.812, 5.576, 10.436], [2.245, 6.961, 5.907], [9.739, 0.756, 5.12], [0.664, 1.094, 10.989], [7.225, 9.874, 9.925], [4.377, 3.445, 6.688], [8.325, 4.834, 6.469], [2.793, 5.748, 6.835], [3.972, 4.904, 6.056], [1.731, 2.239, 8.759], [9.006, 8.667, 5.448], [8.607, 4.921, 16.247], [6.376, 8.521, 12.38], [6.05, 4.673, 8.697], [8.366, 3.337, 10.603], [5.438, 9.182, 6.525], [8.047, 7.608, 6.245], [8.058, 1.578, 6.891], [5.131, 3.299, 12.655], [4.272, 7.662, 10.758], [2.16, 9.079, 7.658], [0.265, 2.458, 6.697], [9.608, 6.411, 8.48], [4.755, 3.789, 8.249], [7.127, 3.924, 9.692], [3.82, 8.143, 13.362], [0.398, 10.013, 11.268], [3.973, 8.956, 5.849], [8.766, 4.452, 11.748], [6.451, 1.424, 6.769], [7.794, 2.055, 11.377], [10.47, 8.461, 16.942], [10.213, 9.863, 7.328], [9.471, 5.894, 11.577], [1.436, 3.532, 11.111], [1.187, 9.284, 5.25], [5.463, 5.925, 9.493], [5.27, 1.187, 15.295], [9.506, 5.06, 7.582], [9.309, 6.227, 10.012], [1.905, 4.979, 11.649], [5.422, 9.258, 8.168], [1.712, 4.614, 7.307], [3.032, 2.526, 6.575], [6.487, 8.022, 6.118], [5.645, 2.652, 6.057], [3.926, 6.455, 9.68], [9.346, 2.083, 6.031], [3.34, 6.514, 8.148], [2.411, 8.58, 6.122], [6.914, 4.845, 7.316], [9.396, 9.726, 11.812], [8.411, 7.38, 7.854], [0.549, 9.355, 9.795], [9.741, 2.968, 9.768], [0.769, 2.436, 10.126], [0.404, 7.352, 8.251], [8.251, 6.157, 5.532], [1.647, 2.975, 7.329], [6.047, 0.08, 5.965], [4.909, 7.71, 12.262], [5.942, 1.275, 8.302], [9.669, 9.241, 15.736], [10.173, 9.781, 5.707], [5.844, 10.403, 9.237], [8.738, 3.546, 5.547], [4.867, 0.343, 10.446], [0.667, 8.96, 8.272], [3.814, 3.164, 17.719], [1.506, 9.388, 12.245], [0.824, 1.601, 15.581], [8.332, 8.396, 15.173], [2.051, 4.422, 22.347], [9.048, 4.416, 22.353], [0.3, 0.281, 22.056], [0.305, 7.006, 23.449], [7.564, 8.6, 19.692], [5.693, 9.444, 20.3], [7.302, 5.531, 22.068], [3.72, 2.892, 19.772], [7.302, 0.282, 22.062], [5.554, 5.862, 23.88], [0.284, 3.003, 21.864], [3.801, 1.753, 23.448], [9.957, 5.522, 16.937], [2.05, 0.613, 23.865], [2.733, 9.106, 15.943], [5.548, 3.05, 23.833], [1.756, 9.575, 20.0], [2.06, 8.306, 23.812], [3.818, 8.255, 21.86], [0.296, 1.754, 23.447], [5.245, 1.595, 19.793], [3.809, 7.008, 23.448], [8.758, 4.287, 20.187], [9.055, 8.303, 23.825], [7.254, 0.427, 18.795], [2.055, 5.866, 23.871], [2.043, 3.052, 23.814], [5.555, 9.668, 22.344], [7.343, 2.09, 19.752], [9.051, 0.608, 23.873], [3.804, 0.282, 22.054], [5.559, 8.304, 23.823], [7.242, 5.407, 19.299], [7.267, 6.989, 13.935], [5.554, 4.417, 22.356], [5.691, 0.027, 16.407], [9.846, 1.76, 16.803], [0.801, 0.377, 17.849], [2.402, 1.762, 16.802], [5.546, 0.608, 23.871], [3.676, 1.478, 15.318], [0.942, 3.154, 17.563], [7.299, 1.754, 23.455], [1.833, 2.021, 19.889], [9.05, 9.667, 22.346], [5.911, 7.769, 15.273], [9.058, 5.86, 23.877], [3.809, 3.003, 21.867], [2.757, 4.991, 12.991], [3.806, 5.53, 22.063], [1.94, 8.667, 14.063], [8.509, 6.903, 19.341], [3.367, 0.429, 17.996], [8.214, 5.518, 14.781], [9.042, 3.051, 23.831], [7.297, 3.001, 21.87], [2.053, 9.672, 22.34], [9.19, 9.793, 20.249], [0.301, 5.528, 22.062], [5.269, 10.297, 18.555], [2.052, 7.035, 17.841], [0.368, 0.533, 19.825], [9.489, 1.971, 19.062], [7.289, 5.362, 17.162], [6.794, 3.39, 18.452], [2.102, 9.183, 17.962], [4.036, 8.491, 18.334], [0.299, 8.253, 21.863], [7.307, 7.008, 23.455], [5.486, 4.064, 16.894], [7.308, 8.252, 21.865], [5.814, 0.605, 13.899], [6.022, 6.914, 19.936], [8.792, 3.323, 16.228], [1.697, 6.874, 15.017], [4.006, 6.638, 19.748], [6.892, 9.128, 16.17], [5.554, 6.254, 12.846], [5.986, 2.563, 15.75], [8.574, 7.073, 12.293], [5.267, 4.45, 20.233], [4.475, 4.758, 13.457], [0.698, 6.77, 16.575], [0.366, 3.935, 19.352], [6.685, 8.655, 17.895], [2.336, 4.614, 20.152], [7.888, 8.938, 11.322], [4.664, 5.814, 17.812], [4.678, 5.079, 15.271], [3.957, 7.127, 16.173], [5.834, 1.531, 11.972], [8.86, 0.037, 16.299], [0.164, 9.408, 14.527]]}, "structure_after_r2SCAN": {"cell_angstrom": [10.5, 10.5, 29.0], "elements": "O O O O O O Si Si Si O O O Si O Si Si Si Si O O O O O Si O O O Si O O Si O O O Si O O O Si O O Si O O O O O Si Si O Si O O O O O Si O O Si O Si O Si Si Si O O Si O O O O Hf Hf O Hf Hf O O Hf O O O Hf O O O O O O O Hf O Hf O O O O O Hf Hf O O O Hf Hf Hf O Hf O Hf O O O Hf O Hf O O O O O Hf O O O O O Hf O O Hf O Hf O O O Hf O O Hf Hf O O O O O Ce Ga O O O O Ga Ga Ce O O Ga O O Ce Ce O O", "tags": "1100110000001101000110000111010110110110110000010000101110000101010101111222211212222121212221212122212221121111211212122121111222121111111122121111111111111111111111", "positions_angstrom": [[0.513, 5.978, 11.916], [2.84, 5.674, 10.501], [2.245, 6.961, 5.907], [9.739, 0.756, 5.12], [0.626, 1.176, 10.983], [7.228, 9.932, 9.897], [4.377, 3.445, 6.688], [8.325, 4.834, 6.469], [2.793, 5.748, 6.835], [3.972, 4.904, 6.056], [1.731, 2.239, 8.759], [9.006, 8.667, 5.448], [8.484, 5.014, 16.148], [6.334, 8.597, 12.33], [6.05, 4.673, 8.697], [8.367, 3.353, 10.609], [5.438, 9.182, 6.525], [8.047, 7.608, 6.245], [8.058, 1.578, 6.891], [5.08, 3.46, 12.505], [4.276, 7.78, 10.655], [2.16, 9.079, 7.658], [0.265, 2.458, 6.697], [9.608, 6.411, 8.48], [4.755, 3.789, 8.249], [7.097, 3.91, 9.711], [3.738, 8.183, 13.277], [0.359, 10.096, 11.225], [3.973, 8.956, 5.849], [8.764, 4.484, 11.744], [6.451, 1.424, 6.769], [7.8, 2.075, 11.383], [10.342, 8.535, 16.796], [10.213, 9.863, 7.328], [9.433, 5.94, 11.56], [1.398, 3.631, 11.029], [1.187, 9.284, 5.25], [5.46, 5.926, 9.498], [5.138, 1.313, 15.061], [9.506, 5.06, 7.582], [9.265, 6.235, 9.996], [1.853, 5.051, 11.632], [5.422, 9.258, 8.168], [1.712, 4.614, 7.307], [3.032, 2.526, 6.575], [6.487, 8.022, 6.118], [5.645, 2.652, 6.057], [3.938, 6.502, 9.664], [9.346, 2.083, 6.031], [3.34, 6.514, 8.148], [2.411, 8.58, 6.122], [6.914, 4.845, 7.316], [9.379, 9.788, 11.798], [8.411, 7.38, 7.854], [0.502, 9.407, 9.771], [9.716, 3.016, 9.729], [0.742, 2.493, 10.09], [0.404, 7.352, 8.251], [8.251, 6.157, 5.532], [1.647, 2.975, 7.329], [6.047, 0.08, 5.965], [4.859, 7.818, 12.176], [5.942, 1.275, 8.302], [9.537, 9.287, 15.569], [10.173, 9.781, 5.707], [5.832, 10.402, 9.217], [8.738, 3.546, 5.547], [4.819, 0.298, 10.405], [0.667, 8.96, 8.272], [3.656, 3.255, 17.5], [1.512, 9.492, 12.158], [0.661, 1.679, 15.368], [8.215, 8.434, 15.031], [1.86, 4.497, 22.119], [8.857, 4.491, 22.125], [0.108, 0.356, 21.827], [0.113, 7.081, 23.22], [7.364, 8.712, 19.47], [5.501, 9.55, 20.07], [7.111, 5.606, 21.84], [3.537, 2.963, 19.55], [7.111, 0.357, 21.834], [5.362, 5.937, 23.651], [0.092, 3.078, 21.636], [3.609, 1.828, 23.22], [9.83, 5.603, 16.876], [1.858, 0.688, 23.637], [2.607, 9.233, 15.771], [5.357, 3.125, 23.604], [1.59, 9.69, 19.8], [1.868, 8.381, 23.583], [3.627, 8.33, 21.632], [0.104, 1.829, 23.219], [5.075, 1.687, 19.566], [3.618, 7.083, 23.219], [8.601, 4.387, 19.975], [8.864, 8.378, 23.597], [7.087, 0.519, 18.557], [1.864, 5.941, 23.643], [1.852, 3.128, 23.586], [5.363, 9.743, 22.115], [7.174, 2.161, 19.546], [8.86, 0.683, 23.645], [3.613, 0.357, 21.825], [5.368, 8.379, 23.595], [7.05, 5.51, 19.154], [7.175, 7.031, 13.817], [5.363, 4.492, 22.128], [5.533, 0.15, 16.185], [9.699, 1.81, 16.604], [0.612, 0.463, 17.65], [2.264, 1.865, 16.557], [5.355, 0.682, 23.643], [3.544, 1.599, 15.09], [0.803, 3.237, 17.346], [7.107, 1.829, 23.227], [1.646, 2.13, 19.668], [8.859, 9.742, 22.118], [5.797, 7.891, 15.103], [8.866, 5.935, 23.649], [3.617, 3.078, 21.638], [2.637, 4.986, 13.015], [3.615, 5.605, 21.835], [1.837, 8.708, 13.937], [8.306, 7.01, 19.162], [3.183, 0.544, 17.794], [8.156, 5.58, 14.665], [8.851, 3.126, 23.603], [7.105, 3.076, 21.642], [1.861, 9.747, 22.112], [8.998, 9.905, 20.027], [0.11, 5.604, 21.834], [5.087, 10.409, 18.33], [1.896, 7.142, 17.764], [0.18, 0.645, 19.629], [9.321, 2.074, 18.862], [7.153, 5.472, 17.024], [6.622, 3.488, 18.278], [1.915, 9.293, 17.781], [3.861, 8.601, 18.116], [0.107, 8.328, 21.634], [7.116, 7.083, 23.226], [5.344, 4.152, 16.725], [7.117, 8.327, 21.637], [5.703, 0.74, 13.676], [5.804, 7.005, 19.756], [8.65, 3.416, 16.152], [1.647, 6.924, 14.955], [3.78, 6.742, 19.548], [6.777, 9.279, 15.969], [5.476, 6.339, 12.711], [5.844, 2.687, 15.544], [8.532, 7.132, 12.251], [5.062, 4.529, 20.013], [4.393, 4.875, 13.338], [0.589, 6.838, 16.468], [0.176, 4.062, 19.093], [6.482, 8.747, 17.674], [2.147, 4.703, 19.919], [7.86, 9.041, 11.312], [4.479, 5.907, 17.64], [4.65, 5.245, 15.129], [3.896, 7.277, 16.016], [5.735, 1.704, 11.76], [8.7, 0.091, 16.091], [0.052, 9.433, 14.378]]}, "run_times": ["melt and quench of 2 cells with the learned potential PET-MAD, 64 runs (166 atoms): 2,570 to 5,156 s each on 4 vCPUs (AMD EPYC, Intel Xeon).", "r²SCAN relaxation, 128 runs (166 atoms): 388 to 4,850 s each on 16 vCPUs (AMD EPYC, Intel Xeon).", "HSE06 single point, 4 runs (166 atoms): 879 to 1,239 s each on 16 vCPUs (AMD EPYC, Intel Xeon)."]}